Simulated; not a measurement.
{"formula": "LaAuIn5", "space_group": "P4/mmm", "property": "Mössbauer parameters", "of": {"nucleus": "197Au"}, "method": {"name": "r²SCAN", "program": "dft", "known_error": "In our tests on ten salts, and no alloy, its splittings missed the measured ones by 0.4 mm/s on average, and by as much where they were small."}, "notes": ["The parameters are for atoms at rest. They are calculated with harder PAW data than usual. Velocities are for the γ ray of 77.3 keV. The splitting has the sign of eQVzz, for the ground level's tabulated quadrupole moment Q of +547 mb (Stone, IAEA, INDC(NDS)-0833, 2021).", "Spin–orbit coupling is left out, which can move the gradients at and beside Au and In. In our tests it moved some heavy elements' by next to nothing, and Bi's in Bi₂Se₃ by over half.", "The line was fitted to shifts from −1.47 to +2.45 mm/s, so one outside that range may be further off."], "values": {"sites": {"Au": {"isomer_shift_mm_per_s": null}}}, "structure": {"cell": {"a": 4.836, "c": 7.662}, "sites": [["La", "1a", 0, 0, 0], ["Au", "1b", 0, 0, 0.5], ["In", "1c", 0.5, 0.5, 0], ["In", "4i", 0, 0.5, 0.2975]], "relaxed_in": "r²SCAN", "starting_structure": "a calculated one from the Alexandria database"}, "ground_state": {"method": "r²SCAN", "program": "dft", "energy_above_hull_meV_per_atom": 28, "magnetic_order": "none"}, "notes_on_the_results": {"notes": ["At Au the isomer shift comes out as +2.53 mm/s.", "At Au the calculation gives a quadrupole splitting of −0.01 mm/s, from Vzz = −0.049 along c and η = 0 (a coarser mesh of k-points changes it by 0.03 mm/s), with Vzz in 10²¹ V/m². The mesh changes the quadrupole splitting by more than its size, so it isn't given as a value.", "By Löwdin's projections, Au's d orbitals hold 9.57 electrons, and dxy + dx²−y² − (dxz + dyz)/2 − dz² is −0.02, with z along the axis of Vzz. These counts move charge from anions to cations, so they compare only between sites with like neighbours, and to about 0.03 electron. A positive imbalance makes Vzz more positive, but uneven p orbitals, which aren't counted, often outweigh it.", "The isomer shift is against a source in Pt, from the density at the nucleus by a straight line that is fitted to the measured shifts of 12 sites. It misses those by nearly a fifth of their range, so the shift isn't given as a value."]}, "run_times": {"this_property": ["r²SCAN single point with electric field gradients (7 atoms, 2,268 k-points, 800 eV cutoff): 72 s on 16 vCPUs (AMD EPYC).", "r²SCAN single point with electric field gradients (7 atoms, 1,210 k-points, 800 eV cutoff): 2.1 min on 4 vCPUs (AMD EPYC).", "r²SCAN single point (7 atoms, 500 k-points): 21 s on 4 vCPUs (AMD EPYC).", "Together these used 29 vCPU-minutes."]}}